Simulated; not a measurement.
{"series": "The ions of CoHₙF, in the gas", "what_changes": "the number of H ligands, n", "about": "These values are gathered from the members' own records, and the series may have further members that aren't given here. A pair of members is compared in the methods that have both. The methods disagree on it if two put it in opposite orders, each by more than any stated margin, and it's otherwise too close to tell if one is within that margin. Signs are counted likewise. A percentage is null where the mean size is within the margin. Agreement between methods doesn't show that they're right.", "quantities": [{"quantity": "the vertical ionisation energy, in eV", "methods_and_checks": ["Single points in PySCF, in a triple-zeta basis with diffuse functions (quadruple zeta for CCSD(T)), on ωB97X-D3(BJ) structures, with a shared spin–orbit shift and, unless the value is vertical, zero-point energy. A member may never have been made. The check that follows covers only the members that are marked as within it. On 24 measured vertical ionisation energies of transition metals' compounds (d⁰ and d¹⁰ halides and oxides, metallocenes and two carbonyls), ωB97M-V is off by a mean of 0.22 eV (2.3%), which passes the limit of 5% that was set beforehand, as do its trends."], "members": [{"member": "CoF", "note": "The methods disagree on the spin of CoF: the quintet is lower in B2GP-PLYP-D3(BJ), by up to 0.10 eV. The relaxed CoF is taken as the triplet in every method. In ωB97M-V, CoF is a mixture of spins (⟨S²⟩ is 2.34, against 2.00 for a pure triplet), and no energy is corrected for that.", "ωB97M-V": 8.77, "PBE0-D3(BJ)": 8.7, "r²SCAN-D4": 8.87, "B2GP-PLYP-D3(BJ)": 8.53, "CCSD(T)": 8.64}, {"member": "CoHF", "ωB97M-V": 11.22, "PBE0-D3(BJ)": 11.02, "r²SCAN-D4": 10.67, "B2GP-PLYP-D3(BJ)": 11.28, "CCSD(T)": 11.21}, {"member": "CoH2F", "note": "The methods disagree on the spin of CoH2F: the quintet is lower in PBE0-D3(BJ), by up to 0.18 eV. The relaxed CoH2F is taken as the singlet in every method. The double hybrid lies 0.62 eV outside the other functionals' range for this value. Either side may be wrong, as where one determinant describes a species badly. Its own record has more doubts.", "ωB97M-V": 10.11, "PBE0-D3(BJ)": 9.83, "r²SCAN-D4": 9.69, "B2GP-PLYP-D3(BJ)": 10.73, "CCSD(T)": 10.06}], "agreement": {"margin": 0.05, "all methods": {"on_each_member's_sign": {"agree": 3, "disagree": 0}, "on_each_pair's_order": {"agree": 3, "disagree": 0}}, "PBE0-D3(BJ) against ωB97M-V": {"on_each_member's_sign": {"agree": 3, "disagree": 0}, "on_each_pair's_order": {"agree": 3, "disagree": 0}, "mean_difference": -0.183, "mean_absolute_difference_as_percent_of_the_mean_size": 1.8, "mean_absolute_difference_in_changes_between_members_as_percent_of_their_mean_size": 8.6}, "r²SCAN-D4 against ωB97M-V": {"on_each_member's_sign": {"agree": 3, "disagree": 0}, "on_each_pair's_order": {"agree": 3, "disagree": 0}, "mean_difference": -0.29, "mean_absolute_difference_as_percent_of_the_mean_size": 3.6, "mean_absolute_difference_in_changes_between_members_as_percent_of_their_mean_size": 26.5}, "B2GP-PLYP-D3(BJ) against ωB97M-V": {"on_each_member's_sign": {"agree": 3, "disagree": 0}, "on_each_pair's_order": {"agree": 3, "disagree": 0}, "mean_difference": 0.147, "mean_absolute_difference_as_percent_of_the_mean_size": 3.1, "mean_absolute_difference_in_changes_between_members_as_percent_of_their_mean_size": 35.1}, "CCSD(T) against ωB97M-V": {"on_each_member's_sign": {"agree": 3, "disagree": 0}, "on_each_pair's_order": {"agree": 3, "disagree": 0}, "mean_difference": -0.0633, "mean_absolute_difference_as_percent_of_the_mean_size": 0.6, "mean_absolute_difference_in_changes_between_members_as_percent_of_their_mean_size": 4.9}}}, {"quantity": "the adiabatic ionisation energy, in eV", "methods_and_checks": ["Single points in PySCF, in a triple-zeta basis with diffuse functions (quadruple zeta for CCSD(T)), on ωB97X-D3(BJ) structures, with a shared spin–orbit shift and, unless the value is vertical, zero-point energy. A member may never have been made. Each ion has the lowest form that any start reached. Other isomers weren't searched for, and may lie lower. The check that follows covers only the members that are marked as within it. On 23 measured adiabatic ionisation energies of transition metals' compounds (small oxides, carbonyls, Cp compounds and three monofluorides), ωB97M-V is off by a mean of 0.22 eV (2.9%), which passes the limit of 5% that was set beforehand, as do its trends."], "members": [{"member": "CoF", "note": "The methods disagree on the spin of CoF: the quintet is lower in B2GP-PLYP-D3(BJ), by up to 0.10 eV. The relaxed CoF is taken as the triplet in every method. In ωB97M-V, CoF is a mixture of spins (⟨S²⟩ is 2.34, against 2.00 for a pure triplet), and no energy is corrected for that.", "ωB97M-V": 8.71, "PBE0-D3(BJ)": 8.63, "r²SCAN-D4": 8.8, "B2GP-PLYP-D3(BJ)": 8.47, "CCSD(T)": 8.56}, {"member": "CoHF", "note": "In ωB97M-V, CoHF⁺ is a mixture of spins (⟨S²⟩ is 2.19, against 2.00 for a pure triplet), and no energy is corrected for that.", "ωB97M-V": 10.51, "PBE0-D3(BJ)": 10.45, "r²SCAN-D4": 10.15, "B2GP-PLYP-D3(BJ)": 10.72, "CCSD(T)": 10.41}, {"member": "CoH2F", "note": "CoH2F⁺ has 1 new H–H contact at a bonding distance (0.78 Å). So this value isn't comparable with an intact ion's. The methods disagree on the spin of CoH2F: the quintet is lower in PBE0-D3(BJ), by up to 0.18 eV. The relaxed CoH2F is taken as the singlet in every method. CCSD(T) is unsure, since its triples move it by 0.65 eV for this value. Its own record has more doubts.", "ωB97M-V": 7.11, "PBE0-D3(BJ)": 6.88, "r²SCAN-D4": 7.49, "B2GP-PLYP-D3(BJ)": 7.14, "CCSD(T)": 7.32}], "agreement": {"margin": 0.05, "all methods": {"on_each_member's_sign": {"agree": 3, "disagree": 0}, "on_each_pair's_order": {"agree": 3, "disagree": 0}}, "PBE0-D3(BJ) against ωB97M-V": {"on_each_member's_sign": {"agree": 3, "disagree": 0}, "on_each_pair's_order": {"agree": 3, "disagree": 0}, "mean_difference": -0.123, "mean_absolute_difference_as_percent_of_the_mean_size": 1.4, "mean_absolute_difference_in_changes_between_members_as_percent_of_their_mean_size": 5.0}, "r²SCAN-D4 against ωB97M-V": {"on_each_member's_sign": {"agree": 3, "disagree": 0}, "on_each_pair's_order": {"agree": 3, "disagree": 0}, "mean_difference": 0.0367, "mean_absolute_difference_as_percent_of_the_mean_size": 3.2, "mean_absolute_difference_in_changes_between_members_as_percent_of_their_mean_size": 21.8}, "B2GP-PLYP-D3(BJ) against ωB97M-V": {"on_each_member's_sign": {"agree": 3, "disagree": 0}, "on_each_pair's_order": {"agree": 3, "disagree": 0}, "mean_difference": 0.0, "mean_absolute_difference_as_percent_of_the_mean_size": 1.8, "mean_absolute_difference_in_changes_between_members_as_percent_of_their_mean_size": 13.2}, "CCSD(T) against ωB97M-V": {"on_each_member's_sign": {"agree": 3, "disagree": 0}, "on_each_pair's_order": {"agree": 3, "disagree": 0}, "mean_difference": -0.0133, "mean_absolute_difference_as_percent_of_the_mean_size": 1.7, "mean_absolute_difference_in_changes_between_members_as_percent_of_their_mean_size": 10.6}}}, {"quantity": "the adiabatic electron affinity, in eV", "methods_and_checks": ["Single points in PySCF, in a triple-zeta basis with diffuse functions (quadruple zeta for CCSD(T)), on ωB97X-D3(BJ) structures, with a shared spin–orbit shift and, unless the value is vertical, zero-point energy. A member may never have been made. Each ion has the lowest form that any start reached. Other isomers weren't searched for, and may lie lower. The check that follows covers only the members that are marked as within it. On 36 measured adiabatic electron affinities of transition metals' compounds (mostly oxides and carbonyls, with only two halides), ωB97M-V is off by a mean of 0.20 eV (9.8%), which passes the limit of 12% that was set beforehand, as do its trends."], "members": [{"member": "CoF", "note": "The methods disagree on the spin of CoF: the quintet is lower in B2GP-PLYP-D3(BJ), by up to 0.10 eV. The relaxed CoF is taken as the triplet in every method. In ωB97M-V, CoF is a mixture of spins (⟨S²⟩ is 2.34, against 2.00 for a pure triplet), and no energy is corrected for that.", "ωB97M-V": 1.41, "PBE0-D3(BJ)": 1.48, "r²SCAN-D4": 1.53, "B2GP-PLYP-D3(BJ)": 1.58, "CCSD(T)": 1.6}, {"member": "CoHF", "note": "In the reference determinant of B2GP-PLYP-D3(BJ), CoHF⁻ is a mixture of spins (⟨S²⟩ is 2.42, against 2.00 for a pure triplet), which makes B2GP-PLYP-D3(BJ) less sure.", "ωB97M-V": 1.65, "PBE0-D3(BJ)": 1.54, "r²SCAN-D4": 1.84, "B2GP-PLYP-D3(BJ)": 1.43, "CCSD(T)": 1.58}, {"member": "CoH2F", "note": "The methods disagree on the spin of CoH2F: the quintet is lower in PBE0-D3(BJ), by up to 0.18 eV. The relaxed CoH2F is taken as the singlet in every method. One start of CoH2F rearranged or fell apart, and ended 1.8 eV lower in the search's def2-SVP. The values are for the intact form. Its own record has more doubts.", "ωB97M-V": 3.14, "PBE0-D3(BJ)": 3.3, "r²SCAN-D4": 2.87, "B2GP-PLYP-D3(BJ)": 2.92, "CCSD(T)": 2.9}], "agreement": {"margin": 0.05, "all methods": {"on_each_member's_sign": {"agree": 3, "disagree": 0}, "on_each_pair's_order": {"agree": 2, "disagree": 1}}, "PBE0-D3(BJ) against ωB97M-V": {"on_each_member's_sign": {"agree": 3, "disagree": 0}, "on_each_pair's_order": {"agree": 3, "disagree": 0}, "mean_difference": 0.04, "mean_absolute_difference_as_percent_of_the_mean_size": 5.5, "mean_absolute_difference_in_changes_between_members_as_percent_of_their_mean_size": 15.6}, "r²SCAN-D4 against ωB97M-V": {"on_each_member's_sign": {"agree": 3, "disagree": 0}, "on_each_pair's_order": {"agree": 3, "disagree": 0}, "mean_difference": 0.0133, "mean_absolute_difference_as_percent_of_the_mean_size": 9.4, "mean_absolute_difference_in_changes_between_members_as_percent_of_their_mean_size": 26.6}, "B2GP-PLYP-D3(BJ) against ωB97M-V": {"on_each_member's_sign": {"agree": 3, "disagree": 0}, "on_each_pair's_order": {"agree": 2, "disagree": 1}, "mean_difference": -0.09, "mean_absolute_difference_as_percent_of_the_mean_size": 9.8, "mean_absolute_difference_in_changes_between_members_as_percent_of_their_mean_size": 22.5}, "CCSD(T) against ωB97M-V": {"on_each_member's_sign": {"agree": 3, "disagree": 0}, "on_each_pair's_order": {"agree": 2, "disagree": 0, "too_close_to_tell": 1}, "mean_difference": -0.04, "mean_absolute_difference_as_percent_of_the_mean_size": 8.1, "mean_absolute_difference_in_changes_between_members_as_percent_of_their_mean_size": 24.9}}}, {"quantity": "the peak of the total cross section for ionisation by electrons, in Å²", "methods_and_checks": ["The binary-encounter-Bethe (BEB) model, on PySCF's Hartree–Fock orbitals with its threshold moved to DFT's ionisation energy, or on G₀W₀'s levels from ωB97X-D3(BJ). Both have core potentials beyond Ne. On 1 measured peak cross section of a transition metal's compound, BEB on Hartree–Fock's levels is off by 0.30 Å² (2.0%), but that is too few to judge."], "members": [{"member": "CoF", "note": "Hartree–Fock's electronic state is only partly like DFT's, so the sum on its levels is rougher than usual. The methods disagree on the spin of CoF: the quintet is lower in B2GP-PLYP-D3(BJ), by up to 0.10 eV. The relaxed CoF is taken as the triplet in every method. Its own record has more doubts.", "BEB on Hartree–Fock's levels": 4.18, "BEB on G₀W₀'s levels": 5.67}, {"member": "CoHF", "BEB on Hartree–Fock's levels": 4.64, "BEB on G₀W₀'s levels": 5.21}, {"member": "CoH2F", "note": "The methods disagree on the spin of CoH2F: the quintet is lower in PBE0-D3(BJ), by up to 0.18 eV. The relaxed CoH2F is taken as the singlet in every method. One start of CoH2F rearranged or fell apart, and ended 1.8 eV lower in the search's def2-SVP. The values are for the intact form.", "BEB on Hartree–Fock's levels": 5.19, "BEB on G₀W₀'s levels": 6.17}], "agreement": {"BEB on G₀W₀'s levels against BEB on Hartree–Fock's levels": {"on_each_member's_sign": {"agree": 3, "disagree": 0}, "on_each_pair's_order": {"agree": 2, "disagree": 1}, "mean_difference": 1.01, "mean_absolute_difference_as_percent_of_the_mean_size": 21.7, "mean_absolute_difference_in_changes_between_members_as_percent_of_their_mean_size": 91.1}}}, {"quantity": "the mean static electronic polarisability, in Å³", "methods_and_checks": ["ωB97M-V without its VV10 term, in PySCF, with all electrons in x2c-TZVPPall and diffuse functions. The polarisability is the electronic part alone, from the dipole in small static fields. The check that follows covers only the members that are marked as within it. On 16 measured polarisabilities (of hydrides, halides, three metallocenes and OsO4), ωB97M-V is off by a mean of 0.31 Å³ (3.6%), which passes the limit of 6% that was set beforehand, as do its trends."], "members": [{"member": "CoF", "note": "The methods disagree on the spin of CoF: the quintet is lower in B2GP-PLYP-D3(BJ), by up to 0.10 eV. The relaxed CoF is taken as the triplet in every method. In ωB97M-V, CoF is a mixture of spins (⟨S²⟩ is 2.34, against 2.00 for a pure triplet), and no energy is corrected for that.", "ωB97M-V": 6.28}, {"member": "CoHF", "ωB97M-V": 4.11}, {"member": "CoH2F", "note": "The methods disagree on the spin of CoH2F: the quintet is lower in PBE0-D3(BJ), by up to 0.18 eV. The relaxed CoH2F is taken as the singlet in every method. One start of CoH2F rearranged or fell apart, and ended 1.8 eV lower in the search's def2-SVP. The values are for the intact form.", "ωB97M-V": 4.5}]}]}